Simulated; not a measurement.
{"formula": "Ca2YTaO6", "space_group": "I4/m", "property": "band gap under pressure", "method": {"name": "r²SCAN, from cells of slightly less and more volume with the shape and atoms relaxed, at 0 K", "program": "dft", "known_error": "In our tests of r²SCAN on nine mostly stiff crystals without moments, the gap's dE/d ln V was on average 1.0 eV from the measured one and its dE/dP 7 meV per GPa, though a soft crystal's error per GPa can be many times that."}, "notes": ["The slopes leave out spin–orbit coupling, which can change them.", "The remaining notes are on the crystal's structure and ground state.", "In a wide-gap oxide of Ti, V, Nb, Ta, Mo or W, the gap in r²SCAN is typically 0 to 15% below the measured edge of absorption, by our tests."], "caution": "Some of these results are doubtful; see the notes after them.", "values": {"gap_slope_with_pressure_meV_per_GPa": 6.2, "gap_slope_with_log_volume_eV": -0.92, "least_direct_gap_slope_with_log_volume_eV": -0.53, "hydrostatic_bulk_modulus_GPa": 149}, "structure": {"cell": {"a": 5.686, "c": 8.28}, "sites": [["Ca", "4d", 0, 0.5, 0.25], ["Y", "2a", 0, 0, 0], ["Ta", "2b", 0, 0, 0.5], ["O", "4e", 0, 0, 0.2621], ["O", "8h", 0.1865, 0.3451, 0]], "relaxed_in": "r²SCAN", "starting_structure": "a calculated one from the Alexandria database"}, "ground_state": {"method": "r²SCAN", "program": "dft", "energy_above_hull_meV_per_atom": 89, "band_gap_eV": 4.37, "band_gap_with_spin_orbit_eV": 4.28, "magnetic_order": "none"}, "notes_on_the_results": {"notes": ["With 2% less and more volume (steps of 0.02 in ln V), and the shape and atoms relaxed, the pressure changes by +3.10 and −2.85 GPa, which is a bulk modulus of 149 GPa. Each 1% of volume changes a by 0.40% and c by 0.21%.", "The r²SCAN gap changes by +17 meV when squeezed and by −20 meV when stretched, so dE/d ln V is −0.92 eV and dE/dP is 6.2 meV per GPa.", "The least direct gap changes by +9 meV when squeezed and by −12 meV when stretched, so its dE/d ln V is −0.53 eV and its dE/dP is 3.6 meV per GPa.", "A small strain leads to a lower energy, so the structure may be unstable, and these results are for it with its symmetry kept.", "A slope of under 1 eV in the volume is within the method's error, so even its sign is unsure.", "The remaining notes are on the crystal's structure and ground state.", "Another structure of this formula, one from Alexandria in space group P2_1/c, lies 86 meV per atom below the crystal."]}, "run_times": {"this_property": ["r²SCAN relaxation in a fixed cell, 5 runs (10 atoms, 300 k-points): from 5 s (1 step) to 11 s (2 steps) on 16 vCPUs, summing to 39 s.", "r²SCAN single point with band energies, 3 runs (10 atoms, 4×4×4 k-mesh): from 16 s (bands at 45 k-points) to 17 s (bands at 46 k-points) on 4 vCPUs (Intel Xeon), summing to 49 s.", "Together these used 14 vCPU-minutes."]}}